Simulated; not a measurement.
{"formula": "AgGaSiS4", "space_group": "I-4", "property": "doping limits", "method": {"name": "r²SCAN supercells of the charged native defects, at one k-point, corrected for their size, and set against HSE06's band edges", "program": "VASP 6.6.1, with our DFT code for the band edges and the permittivity, and pydefect 0.10.1 for the correction", "known_error": "Where two crystals' limits differed by 0.75 eV or more, the one with the lower value had reached the higher measured carrier density in 26 of 26 p-type pairs, mostly against three oxides, and 36 of 47 n-type ones, and in wide gaps the limits can be too hopeful by 0.7 eV or more."}, "notes": ["The limits are from vacancies of Ag, Ga, Si and S; the vacancy of a whole SiS₄ ion; interstitial Ag, Ga, Si and S; the antisites S on Ag, S on Ga, S on Si, Ag on S, Ga on S, Ga on Ag, Si on Ag, Si on Ga, Ag on Ga, Ga on Si and Si on S. Net charges are in brackets, with any spin. With its electrons paired, each is taken at its usual charges, or, if it has none, at growing charges of both signs, up to one that is too great for it, and beyond 4 only as far as its ions' full charges lead. Unpaired electrons are tried where one of those states has a level for them. A listed state needn't be the defect's stable one anywhere in the gap, and at a high charge may include carriers that the host traps beside it. No molecular ion was calculated as an interstitial. The supercell has 56 atoms, and its images lie 11.5 Å apart. There, at one mean-value k-point, away from Γ, VASP relaxed 70 defect structures with PBEsol, and then, with r²SCAN, each defect's best at each charge that it held. A relaxation stops, often at its first step in the second functional, once it is predicted to gain under 4 meV more in the first or 8 meV in the second, and that gain is counted. One that runs out of steps may have up to 50 meV left. The size correction (after Kumagai and Oba) uses a static permittivity of 8.1 to 8.2 by axis.", "A limit is the Fermi level at which the first of these native defects costs nothing, and says nothing of whether a dopant dissolves or is shallow.", "The remaining notes are on the crystal's structure and ground state.", "r²SCAN puts Cu's and Ag's filled d levels too high, so such a compound's gap is typically 0.6 to 1.1 eV too narrow, and can close."], "structure": {"cell": {"a": 5.735, "c": 9.425}, "sites": [["Ag", "2a", 0, 0, 0], ["Ga", "2b", 0, 0, 0.5], ["Si", "2c", 0, 0.5, 0.25], ["S", "8g", 0.2093, 0.253, 0.3617]], "relaxed_in": "r²SCAN", "starting_structure": "a calculated one from the Alexandria database"}, "values": {"host_band_gap_eV": 3.56, "p_type_limit_above_valence_band_eV": 0.69, "n_type_limit_below_conduction_band_eV": 1.52, "growth_for_these_limits": "the best for each doping"}, "ground_state": {"method": "r²SCAN", "program": "our DFT code", "energy_above_hull_meV_per_atom": 0, "magnetic_order": "none"}, "notes_on_the_results": {"notes": ["Aligned by the mean electrostatic potential, HSE06's valence-band top lies 0.53 eV below r²SCAN's, and its conduction-band bottom 0.21 eV above r²SCAN's, whose gap is 2.82 eV with the supercell's settings. The chemical potentials are bounded by the crystal's competing phases, calculated in our DFT code with r²SCAN at 0 K. Any lower form of its own formula is ignored.", "p-type limit: 0.69 eV, counted from the valence-band top into the gap. With the Fermi level there, interstitial Ag (+) costs nothing. This is in the growth that favours p-type doping most, with chemical potentials, counted from the elements at 0 K, of −0.50 eV for Ag, −2.03 eV for Ga, −2.28 eV for Si and 0.00 eV for S, in equilibrium with elemental S, solid SiS₂ from the Materials Project, solid AgGaS₂ from the Materials Project and solid Ga₂S₃ from the Materials Project.", "In that growth, with the Fermi level at the valence-band top, the formation energies, in the order in which the donors would pin it, are −0.69 eV for interstitial Ag (+), −0.44 eV for Si on Ga (+), −0.72 eV for Ga on Ag (2+), −0.03 eV for interstitial Ga (3+), 0.72 eV for Si on Ag (3+), 0.81 eV for the S vacancy (2+), 0.83 eV for interstitial Ga (2+, spin 1/2), 1.96 eV for interstitial Si (4+), 1.99 eV for the SiS₄ vacancy (4+), 2.72 eV for Ga on S (5+), 1.28 eV for S on Si (2+), 2.16 eV for interstitial Si (3+, spin 1/2), 2.95 eV for Ga on S (4+, spin 1/2), 2.39 eV for Ga on S (3+), 1.61 eV for Si on Ag (2+, spin 1/2), 0.81 eV for S on Ag (+), 0.86 eV for Ga on Ag (+, spin 1/2), 1.96 eV for S on Ga (2+, spin 1/2), 3.27 eV for the SiS₄ vacancy (3+, spin 1/2), 1.54 eV for S on Ga (+), 1.65 eV for interstitial Ga (+), 1.67 eV for S on Si (+, spin 1/2), 3.36 eV for Ga on S (2+, spin 1/2), 1.91 eV for Ag on S (+) and 3.45 eV for Ga on S (+). Where a defect costs more at a greater charge, by these energies it never takes that charge with the Fermi level in the gap. Interstitial Ag (+) has 4 S at 2.57 Å.", "n-type limit: 1.52 eV, counted from the conduction-band bottom into the gap. With the Fermi level there, the Ag vacancy (−) costs nothing. This is in the growth that favours n-type doping most, with chemical potentials, counted from the elements at 0 K, of 0.00 eV for Ag, −1.43 eV for Ga, −1.17 eV for Si and −0.55 eV for S, in equilibrium with elemental Ag, solid SiS₂ from the Materials Project, solid AgGaS₂ from the Materials Project and solid Ag₁₀Si₃S₁₁ from the Materials Project.", "In that growth, with the Fermi level at the conduction-band bottom, the formation energies, in the order in which the acceptors would pin it, are −1.52 eV for the Ag vacancy (−), −1.35 eV for Ga on Si (−), −2.30 eV for Ag on Ga (2−), −2.31 eV for the Ga vacancy (3−), −0.45 eV for Ag on Ga (−, spin 1/2), −0.84 eV for the Ga vacancy (2−, spin 1/2), −0.79 eV for the Si vacancy (4−), −0.15 eV for the Si vacancy (3−, spin 1/2), −0.05 eV for the S vacancy (2−), 0.19 eV for interstitial S (2−), 0.89 eV for Ag on S (3−), 0.65 eV for the S vacancy (−, spin 1/2), 1.32 eV for Ag on S (2−, spin 1/2), 2.57 eV for Ga on S (3−), 1.89 eV for Si on S (2−), 2.62 eV for Ga on S (2−, spin 1/2), 1.34 eV for Ag on S (−), 1.58 eV for interstitial S (−, spin 1/2), 2.42 eV for Si on S (−, spin 1/2) and 2.68 eV for Ga on S (−). For Ga on Si (3−) there is only a rough estimate from PBEsol, by which it would pin the Fermi level later. Around the Ag vacancy (−), its 4 nearest S (at first 2.55 Å away) move about 0.15 Å inwards.", "HSE06 often falls short in a gap this wide. DD-RSH-CAM, a hybrid whose exact exchange follows the crystal's screening in r²SCAN, puts the band edges 4.3 eV apart, by our DFT code and without spin–orbit coupling. With its edges in place of HSE06's, the same defects would give a p-type limit of 1.11 eV and an n-type limit of 1.81 eV. In our tests on four oxides and nitrides, published n-type limits lay within about 0.2 eV of DD-RSH-CAM's, and three p-type ones between the two hybrids'.", "The S vacancy (+), S on Ag (3+), S on Ag (2+), S on Ga (3+), Ag on S (3+) and Ag on S (2+) are left out, since each doesn't hold that charge here, and takes electrons from the valence band or from distant atoms. Whether a defect holds a charge was tested only in PBEsol or r²SCAN, so a state that is left out might be held with the Fermi level between r²SCAN's band edge and HSE06's. A hole or an electron in a wide orbital that is made of a band's own states is taken to move with that band's edge from r²SCAN to HSE06. The formation energies above include that change, which is 0.53 eV for S on Ga (2+, spin 1/2)."]}, "run_times": {"this_property": ["Our DFT code, r²SCAN single point (7 atoms, 4×4×4 k-mesh): 6 s on 4 vCPUs (AMD EPYC).", "Our DFT code, HSE06 single point with band energies (7 atoms, 4×4×4 k-mesh, bands at 3 k-points): 27 s on 16 vCPUs (AMD EPYC).", "Our DFT code, r²SCAN single point with band energies (7 atoms, 5×5×5 k-mesh, bands at 4 k-points): 7 s on 4 vCPUs (AMD EPYC).", "Our DFT code, r²SCAN DFPT Γ-point phonons, permittivity and Born charges with their ground state (7 atoms, 4×4×4 k-mesh, further k-points of its own for the field's response): 15 s on 16 vCPUs (AMD EPYC).", "pydefect, finite-size charge corrections, 115 runs: 2 to 4 s each on 4 vCPUs, summing to 3.9 min.", "Our DFT code, r²SCAN DFPT permittivity and Born charges with their ground state (7 atoms, 4×4×4 k-mesh, further k-points of its own for the field's response): 19 s on 4 vCPUs (AMD EPYC).", "Our DFT code, RPA@r²SCAN dielectric matrix at one q-point with its ground state (7 atoms, 4 k-points, 647 empty bands, 150 eV screening cutoff): 13 s on 16 vCPUs (AMD EPYC).", "Our DFT code, DD-RSH-CAM single point (7 atoms, 4×4×4 k-mesh): 15 s on 16 vCPUs (AMD EPYC).", "Our DFT code, DD-RSH-CAM's screened stand-in single point with band energies (7 atoms, 4×4×4 k-mesh, bands at 3 k-points): 40 s on 16 vCPUs (Intel Xeon).", "Its runs, timed or not, include those on the perfect crystal, and any on an element, but not those behind its hull of competing phases."]}}